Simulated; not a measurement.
{"formula": "Y3SiO", "space_group": "Pnma", "property": "relaxed structure and formation energy", "method": {"name": "r²SCAN", "program": "dft", "known_error": "On compounds other than oxides and halides in our tests, it missed measured formation enthalpies by 0.06 eV per atom and volumes by 1.6% on average. Its competing phases and elements may have used one too. Put on one zero, their energies agreed within 0.13 meV per atom in nine of ten, but about one magnetic run in fifty ended in another state."}, "notes": ["A learned potential took the relaxation's first steps, and DFT finished it. No distortion of lower symmetry was looked for, except any that an order of spins or orbitals brings, so the crystal may be unstable against one.", "The hull is built from a list of measured and predicted phases of these elements, in the same method. Most of those were relaxed by a learned potential and then loosely by DFT, which in a few left the potential's cell as it was.", "In our tests the cohesive energies of 22 transition metals missed by 0.4 eV per atom on average, and a compound carries its elements' errors in proportion.", "The states at the Fermi level are averaged over about 0.1 eV.", "A label such as Y1 counts that element's sites, in the structure's order.", "The formation energy is relative to hcp Y (ferromagnetic in r²SCAN, unlike the real metal; the moments lower that metal by about 40 meV per Y atom), diamond Si and O₂ molecules.", "Our list of phases has no other structure of this formula, so none was compared.", "r²SCAN can give a metal moments that are too large, or that the real one lacks, and can choose the wrong order."], "caution": "Some of these results are doubtful; see the notes after them.", "values": {"formation_energy_eV_per_atom": -1.632, "energy_above_hull_meV_per_atom": 76, "cohesive_energy_eV_per_atom": 5.61, "band_gap_eV": 0.0, "states_at_fermi_level_per_eV_per_atom": 0.29, "unenhanced_sommerfeld_coefficient_mJ_per_K2_per_mol_of_atoms": 0.69, "density_g_per_cm3": 4.96, "volume_Å3_per_atom": 20.83, "magnetic_order": "ferromagnetic", "kind_of_order_is_decided_in_this_method": false, "net_moment_μB_per_formula_unit": 1.02, "dimensions_of_bonding": 3, "is_polar": false, "nearest_neighbours_Å": {"Y–O": 2.4, "Y–Si": 2.83}, "neighbours": {"Y1": "2 O at 2.40 Å (144° apart), 3 Si (1 at 2.83, 1 at 2.95 and 1 at 3.62 Å) and 8 Y at 3.44 to 3.56 Å", "Y2": "2 O at 2.51 and 2.56 Å (142° apart), 3 Si (1 at 2.90, 1 at 2.91 and 1 at 3.15 Å) and 8 Y at 3.39 to 3.64 Å", "Si": "9 Y (8 at 2.83 to 3.15 and 1 at 3.62 Å)", "O": "6 Y (2 at 2.40, 2 at 2.51 and 2 at 2.56 Å) [OY₆ octahedron, angles 84 to 96°]"}, "lowest_mixture_of_other_formulas": [{"formula": "Y5Si3", "space_group": "P6_3/mcm", "share_of_atoms": 0.533, "formation_energy_eV_per_atom": -0.784, "structure_is_from": "the Materials Project"}, {"formula": "Y2O3", "space_group": "Ia-3", "share_of_atoms": 0.333, "formation_energy_eV_per_atom": -3.871, "structure_is_from": "the Materials Project"}, {"formula": "Y", "share_of_atoms": 0.133}], "energy_above_that_mixture_meV_per_atom": 76}, "structure": {"cell": {"a": 7.272, "b": 9.158, "c": 6.255}, "sites": [["Y", "4c", 0.0279, 0.25, 0.1126], ["Y", "8d", 0.1861, 0.0511, 0.671], ["Si", "4c", 0.389, 0.25, 0.9434], ["O", "4a", 0, 0, 0]], "relaxed_in": "r²SCAN", "before_relaxation": {"source": "a calculated one from the Open Quantum Materials Database", "space_group": "Pnma", "cell": {"a": 7.234, "b": 9.154, "c": 6.239}, "sites": [["Y", "4c", 0.0295, 0.25, 0.111], ["Y", "8d", 0.1896, 0.0496, 0.6703], ["Si", "4c", 0.3943, 0.25, 0.9461], ["O", "4a", 0, 0, 0]]}}, "notes_on_the_results": {"notes": ["The magnetic order is undecided, since a rougher run with opposed spins, which are slight within the atomic spheres, ended near or below parallel spins and wasn't followed up.", "It has no gap, as the valence and conduction bands overlap, by at least 0.51 eV."]}, "run_times": {"relaxation_and_ground_state": ["The learned potential PET-MAD, first guess at the structure, which DFT may not use (20 atoms): 10 s on 4 vCPUs (AMD EPYC).", "r²SCAN single point, 10 runs (20 atoms): from 11 s (72 k-points, light settings) to 2.0 min (72 k-points, spin-polarised, light settings) on 4 vCPUs, summing to 9.6 min.", "r²SCAN single point (20 atoms, 240 k-points, spin-polarised): 30 s on 16 vCPUs (AMD EPYC).", "r²SCAN single point (20 atoms, 72 k-points, spin-polarised, light settings): 3 s on one H100 GPU.", "r²SCAN relaxation (20 atoms, 96 k-points, spin-polarised, 5 steps): 4 s on one H100 GPU.", "r²SCAN relaxation (20 atoms, 96 k-points, 7 steps): 1.8 min on 4 vCPUs (Intel Xeon Platinum 8259CL).", "r²SCAN single point with band energies (20 atoms, 240 k-points, bands at 135 k-points, spin-polarised): 4 s on one H100 GPU.", "r²SCAN single point with band energies, 2 runs (20 atoms, 240 k-points, spin-polarised): 56 s (bands at 21 k-points) and 88 s (bands at 13 k-points) on 16 vCPUs (Intel Xeon).", "Together these used 92 vCPU-minutes and 12 s of an H100."]}}